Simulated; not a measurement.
{"formula": "KBiSnS3", "space_group": "P2_1/m", "property": "refractive index and optical absorption", "method": {"name": "r²SCAN+rVV10 by independent particles, moved to HSE06's gap, without excitons, local fields, phonons or spin–orbit coupling", "program": "dft", "known_error": "In our tests on 54 crystals with direct gaps over 1.2 eV, it missed the refractive index measured below the gap by 3% on average, while Abbe numbers were about a quarter too high, and absorption near the edge was often only half the measured."}, "notes": ["Local fields would lower the index and the absorption most for light polarised perpendicular to its layers. In our tests on four layered semiconductors, that index less the one within the layers was 0.2 to 0.6 too high, so a large birefringence may be half the real one, and a small one many times too small or of the wrong sign. If p, d or f levels of Bi form a band edge, spin–orbit coupling mixes them, which can brighten a weak or forbidden transition, though not one that parity forbids, and can shrink the spread between polarisations.", "The onsets share the error of HSE06's gap. In our tests on 56 compounds of Tl, Pb or Bi, HSE06 without spin–orbit coupling missed the measured gap by 0.5 eV on average, and was usually too wide.", "Coordinates of k are in the reciprocal axes of the conventional cell.", "The remaining notes are on the crystal's structure and ground state.", "Without spin–orbit coupling, the gap in r²SCAN+rVV10 of a compound of Pb, Bi or Po can be far wider than the real one, as it is in PbTe and Bi₂Te₃.", "With spin–orbit coupling a gap in r²SCAN+rVV10 is usually too narrow, so it needn't be nearer the real one than the gap without."], "caution": "Some of these results are doubtful; see the notes after them.", "structure": {"cell": {"a": 7.549, "b": 3.987, "c": 11.629, "beta": 106.46}, "sites": [["K", "2e", 0.079, 0.25, 0.18], ["Bi", "2e", 0.5667, 0.25, 0.1509], ["Sn", "2e", 0.3012, 0.25, 0.5435], ["S", "2e", 0.254, 0.25, 0.95], ["S", "2e", 0.5846, 0.25, 0.7362], ["S", "2e", 0.8516, 0.25, 0.3722]], "relaxed_in": "r²SCAN+rVV10", "starting_structure": "a calculated one from the Alexandria database"}, "values": {"refractive_index_at_long_wavelengths": 2.76, "electronic_permittivity": 7.64, "refractive_index_at_589_nm": 3.17, "refractive_index_at_589_nm_by_polarisation": {"at 6° from a": 3.11, "along b": 3.16, "nearly perpendicular to the ab plane": 3.24}, "birefringence_at_long_wavelengths": 0.12, "birefringence_at_589_nm": 0.136, "abbe_number": null, "onset_of_direct_absorption_at_1_per_μm_eV": 2.2, "onset_above_band_gap_eV": 0.31, "onset_of_direct_absorption_at_10_per_μm_eV": 2.87, "direct_absorption_at_589_nm_per_μm": 0, "efficiency_of_an_ideal_solar_cell_0.5_μm_thick_by_direct_absorption_percent": 15.7}, "ground_state": {"method": "r²SCAN+rVV10", "program": "dft", "energy_above_hull_meV_per_atom": 43, "magnetic_order": "none"}, "notes_on_the_results": {"notes": ["Every transition is moved up by 0.35 eV, which makes the least direct gap 2.12 eV, as in HSE06. The band gap in HSE06 is 1.89 eV, and without phonons nothing is absorbed between the two.", "The transition across r²SCAN+rVV10's least direct gap, at a point near k = (0.28, 0, 0.24), is weak: its Kane energy 2|p|²/m is 0.21 eV, as a mean over polarisations. The first transition at that point whose mean Kane energy is 1 eV or more lies 0.95 eV higher.", "Some polarisation reaches 1 per μm at 2.13 eV, and at 2.40 eV all of them do, a spread of 0.26 eV. The first polarisation lies along a and the last along b, 90° apart.", "Up to 9 eV, the mean ε₂, smoothed by 0.1 eV, has peaks of 15 at 4.2 eV and 12 at 5.3 eV.", "The mean index rises by 0.3611 from 656 to 486 nm, for an Abbe number of 6.0, which doesn't count, since the crystal absorbs at or near those wavelengths.", "Sunlight (AM1.5G) offers 17.3 mA/cm² above the band gap of 1.89 eV, of which a film 500 nm thick on a mirror, with no reflection at its front, absorbs 10.8 by direct transitions. With only the radiative loss of a perfect absorber with that gap, a film's efficiency would be 15.7%.", "Spin–orbit coupling, which is left out, narrows the least direct gap by 0.42 eV, and may move the onsets by as much. The absorption at 589 nm could then be much stronger. A solar cell's efficiency could be far from this one.", "The remaining notes are on the crystal's structure and ground state.", "The crystal's relaxation moved far from the starting structure."]}, "run_times": {"this_property": ["HSE06 single point with band energies (12 atoms, 30 k-points, bands at 7 k-points): 24 s on 16 vCPUs (Intel Xeon).", "r²SCAN+rVV10 single point with independent-particle optics (12 atoms, 48 k-points, 24-point k-mesh for the optics, 116 bands, k·p interpolation between the k-points): 63 s on 4 vCPUs (Intel Xeon).", "r²SCAN+rVV10 single point with independent-particle optics (12 atoms, 48 k-points, 1 k-point for the optics, 23 empty bands): 41 s on 4 vCPUs (Intel Xeon).", "Together these used 13 vCPU-minutes."]}}